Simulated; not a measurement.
{"film": "Al3Ta", "face": "Al₃Ta(110)", "precursor": "Ta((CH3)3CN)(N(CH3)2)3", "co_reactants": ["AlH(CH3)2"], "about": "A calculated cycle of thermal atomic layer deposition (ALD), in growth on one face of the film itself, so it says nothing of nucleation on another material. Its values are calculated, and use a measurement only where they say so. The precursor and the process may never have been tried, and volatility wasn't calculated. * marks an adsorbed species, (g) a gas and (s) a solid. Formulas show which atoms are joined, and no multiple bonds.", "caveat": "In rev-vdW-DF2's tests of this slab with Cl, CO and an adatom, a finer k-mesh than the energies' moved an energy of adsorption by up to 0.01 eV (0.7%), a wider cell (where the site was the same) by 0.01 eV (0.6%), and more held layers by 0.04 eV (2.3%), where the percentages are of those energies' mean size.", "series": ["Thermal ALD on Al₃Ta(110) with AlH(CH3)2, in which the metal's precursor changes", "Thermal ALD on Al₃Ta(110) from Ta((CH3)3CN)(N(CH3)2)3, in which the co-reactant changes", "Thermal ALD from Ta((CH3)3CN)(N(CH3)2)3 and AlH(CH3)2, in which the film or its face changes"], "conditions": "Single AlH(CH3)2 units are in equilibrium with larger molecules, which are taken to land as such units with no barrier.", "method": {"slab": "The slab was cut from the crystal at rev-vdW-DF2's lattice (a = 3.846, c = 8.550 Å), and is 8.1 Å thick, with its lowest 57% of atoms held and Al outermost. In rev-vdW-DF2 it had the lowest surface energy of 23 endings of 9 low-index faces that aren't polar, each in its smallest cell, at chemical potentials midway between those of the film's equilibria with its two neighbouring solids.", "dft": "Plane-wave PAW DFT in our DFT code. Each adsorbed fragment and each step was calculated alone on a slab about 11 to 14 Å wide. Learned potentials proposed poses and paths, and rev-vdW-DF2 gave the structures and the adsorbates' harmonic vibrations. r²SCAN+rVV10, optB88-vdW and RPBE are single points on those. optB88-vdW is close kin to rev-vdW-DF2, so their agreement shows little. RPBE has no dispersion, and can leave a molecule unbound on those structures, which acts as a false barrier to its landing, so its kinetics means little for bulky precursors.", "network": "The steps were listed by rule: the loss of each ligand, the scissions of small fragments, chosen transfers of H and of ligands, and the ways to volatile products. A step outside that list may be faster. A metal complex or silane that any of our cycles doses is taken only in the pose in which it lands, even where a step makes it on the face. Some have a form that is lower by 0.2 to about 2 eV, so such a step can be far too slow. A larger ligand breaks down only by the one or two routes that a rough search with the learned potential PET-MAD found easiest, and takes H in one order. That choice matters: for one Ru precursor, adding other cycles' carbon fragments cut the growth 7 to 600 times, and the precursor's own deposition thousands of times. The co-reactant by itself runs on all this cycle's steps, which depend on the precursor's ligands, so its own deposit, and whether growth counts as self-limited, can differ greatly between cycles on one face.", "rates": "Harmonic transition-state theory, on the adsorbates' own modes less a saddle's lowest, with those under 50 cm⁻¹ raised to that, and ideal gases with their full entropy. There's no tunnelling, and equivalent paths count once. Diffusion and a molecule's landing in its adsorbed state are assumed to have no barrier. An atom joins or leaves a solid, with no barrier, as a bare adatom. On a flat face a lone one usually lies well above the solid, so the last ligand may leave more easily at a real step or island. A metal atom can also do so with one of the face's O, as at a kink, and in a further run with one halogen. Either can give etching, which may or may not be real. Where DFT's layers of a compound film's own elements, or of Al or Zn, gather into islands, atoms also pass straight between those and the solids, which can speed etching as well as growth, though a step's values are a lone adatom's. Other atoms first have to leave theirs.", "simulation": "Our own mean-field rate equations, with 15 sites a nm² and nothing fitted to measurements, ran from the clean face for up to 100 cycles. Residues can go on building up for thousands, so even a growth that isn't marked as still changing may later fall, or stop. By-products never return, one with a metal, Si or B but no C or H leaves no faster than its vapour pressure in that functional allows (where it isn't also a reactant, and the calculated solids and 100 Pa of O2 can make it up; RPBE's is often many powers of ten above the others', and can give false etching), and the face keeps its structure. In a cycle, residues stay on top and block the face, and a solid that their chemical potentials favour is only noted. The precursor was also run by itself, on the steps that all its cycles on this face share, and once more with its metal's carbides, nitrides, oxides and phosphides free to grow and one atomic layer of the film within reach. Any carbon of its own can also become graphite, with no barrier, in a third such run, and in no other. In those three its own O, and its N except on a nitride, are crowded as its other fragments are. No other solid has a surface of its own, so the model can miss the growth of an oxide that ends a real window. The cycles ended sooner only where they repeated exactly, or were very slow to integrate. Any others are marked as still changing if their deposit varied by over 5% plus 0.005 atoms a nm² in the last 30, unless they swing. A swing's mean can depend on the time steps. The metal and each calculated compound of the film's two elements can grow, with no barrier to nucleation or to mixing, though a bare metal atom reaches a compound only through its pure solid, and one atomic layer of the earlier film can react in each cycle, or in the whole of a reactant's run by itself. Many windows rest on that depth. Bare foreign adatoms that are under 1e-20 a site name no solid, unless the face also holds islands of them, or bare carbon chains.", "crowding": "A fragment's binding weakens as in DFT's layers of it, or of one with the same two or more atoms other than H, and steeply beyond the densest, which a small cell can make too sharp for a large ligand. Any other, and NH3, is raised by the layer's spreading pressure times its van der Waals footprint, and if it's volatile by at most its binding. Any attraction in DFT's layers is left out, unless single atoms gather into islands. A gas with a calculated vapour pressure counts as volatile above 1e-4 Pa, a sharp switch that can itself start or stop the growth. Only this cycle's own layers lend their curves, so another cycle on this face may crowd the same fragment differently. A molecule that may lie on top of the layer takes almost no room, so one that evaporates slowly can pile up past a layer. A metal complex's saddle is raised as its reactants are, and any other by the mean of its two sides. There are no hydrogen bonds between unlike species, so NH3 and H2O are hindered too much. In 5678 of our rev-vdW-DF2 calculations of a fragment or a saddle in a layer of another, made after this rule was chosen, the mean rise was 0.52 eV, and 0.80 eV by this rule, whose mean error was 0.50 eV (77% of the rises' mean size). 40% of those layers were of O, CO, Cl or F, and 75% on pure metals. A full layer can jam, since a step's products need their whole size in it, which can give a false lack of growth. Growth can be very sensitive to those sizes: making one residue 7% smaller cut one cycle's a hundredfold, and giving fragments that differ only in H their own sizes, in place of one, moved some onsets by over 200 K, in several functionals alike. The model also assumes that H crowds only H, that bare metal atoms crowd only each other, that a co-reactant's own O, N, halogen, Si, B, Al or Zn species crowd only each other (but for O beside a halide or oxide precursor), and that all the rest crowd each other. In DFT's layers those groups do crowd each other. The assumption stands in for a real layer's defects and for reactions on top of it, so the groups' amounts can add up to more than a real face holds. One further run has a single group. Where a layer was calculated in two cells, and its lone fragment binds more strongly in the wider one than in the narrower, that gain is left out, as is any smaller repulsion."}, "checks_against_measurements": ["This model missed our pass mark against published processes (70% of each outcome right, and temperatures within 50 K, better than guessing their median and 75% in order). So did an earlier version, whose cases guided its changes. It ran at its own doses, on flat faces, and is fitted to no case, but wasn't built blind to any. Growth counted, self-limited or not, at any temperature that the paper tried, unless one foreign solid stayed favoured. The figures are rev-vdW-DF2's. Its new cases are too few for a pass. Of 6 processes that grew the metal, it grew it in 3, but all of those are just old cases with one more dose. In 6 that grew an oxide or a nitride, it grew no metal, but nothing else either. For 7 precursors, its temperatures of decomposition were a mean 219 K from the published ones (42% of the absolute temperature; +162 K with its sign), or 120 K (23%; +40 K) if their carbon can become graphite, against 85 K for guessing their median. Many of the published ones are only upper bounds, and one is disputed. On the old cases, which are no test of the changes, it grew the metal in 19 of the 24 that did (RPBE in 4, and rev-vdW-DF2 in 2 if every adsorbate crowds every other), and wrongly in 3 of the 11 that didn't. It was off by 78 K (16%; +58 K) in 18 lowest reported temperatures of growth, against 47 K for guessing, and by 267 K (50%; +255 K) in 8 of decomposition, or 126 K (24%; +37 K) with graphite, against 86 K. Temperatures outside 50 to 650 °C count as those ends, and without graphite 9 of the 15 precursors didn't decompose below 650 °C. Most of the processes that grew the metal burn the ligands of Ru, Rh or Ir, and none confirms the model's growth from a chloride, or of a silicide or an aluminide.", "Against the tabulated enthalpies of 26 whole reactions of 12 precursors (halides, carbonyls and RuO₄), for each molecule of precursor, the mean absolute error was 1.57 eV (47% of the mean size) in rev-vdW-DF2, 1.59 (47%) in r²SCAN+rVV10, 1.94 (57%) in optB88-vdW and 1.76 (52%) in RPBE. Every one was too far uphill in every method, so the methods' spread doesn't show this error. VASP repeated three of them in all but RPBE, and was a further 0.05 to 0.36 eV uphill (2% to 13% of the error). In rev-vdW-DF2, 93 differences between them of over 0.3 eV (5.1 on average) were 15% off, and 95% had the right sign. So rev-vdW-DF2 missed our pass mark (0.5 eV and 15%). For 3 that burn two precursors' ligands, the mean absolute error was 5.53 eV (8.9% of the mean size) in rev-vdW-DF2, 4.46 (7.1%) in r²SCAN+rVV10, 5.67 (9.1%) in optB88-vdW and 4.88 (7.8%) in RPBE. So rev-vdW-DF2 missed our pass mark (the same).", "Against 15 barriers of small molecules on Ru, Rh, Ir and NiAl, derived from measurements (three are those of functionals that match molecular beams, one of them RPBE), the mean absolute error was 0.41 eV (46% of the mean size) in rev-vdW-DF2, 0.50 (55%) in r²SCAN+rVV10, 0.35 (39%) in optB88-vdW and 0.16 (18%) in RPBE. On average rev-vdW-DF2 put the 7 from the gas 0.56 eV (77%) too low, the 5 splittings on the surface 0.29 eV (31%) too low and the 3 recombinations 0.28 eV (22%) too high. In rev-vdW-DF2, 29 differences between them of over 0.2 eV (0.87 on average) were 58% off, and 86% had the right sign. So rev-vdW-DF2 missed our pass mark (0.2 eV and 25%, with differences under 50% off and 85% right in sign). RPBE met it. Trends between faces are barely tested. No measured case had a halogen, a precursor or a large ligand, or was on Mo or a silicide.", "Against 9 binding energies of H, O and small molecules on Ru, Rh and Ir, derived from measurements, the mean absolute error was 0.33 eV (29% of the mean size) in rev-vdW-DF2, 0.49 (43%) in r²SCAN+rVV10, 0.33 (29%) in optB88-vdW and 0.29 (25%) in RPBE. In rev-vdW-DF2, all of them were too strong. RPBE's error is mostly that of NH₃ and two alkanes, which it binds too weakly or not at all. So rev-vdW-DF2 missed our pass mark (0.2 eV and 25%, with differences under 50% off and 85% right in sign). Trends between faces are barely tested. No measured case had a halogen, a precursor or a large ligand, or was on Mo or a compound."], "this_network": {"fragments": 90, "steps": {"with a saddle": 133, "with no saddle on their lowest proposed path": 4}, "layers": 16}, "how_steps_are_given": "All are for the bare face, and count from reactants that lie apart, so crowding changes them. A rate is the constant times each reactant's coverage, and a landing's is for one site at its dose's pressure. The lists of fastest steps rank only scissions, chosen transfers and desorption, and not additions or most other reverse steps, which may be faster.", "cycle": {"simulation": "rev-vdW-DF2's at 300 °C", "outcome": "the cycles deposit an excess of the co-reactant's metal, off the film's composition, with solid AlN favoured; the co-reactant by itself, from the clean face, goes on depositing its own metal", "its last cycle's balance for each Ta atom, to two figures, without traces but with side reactions, which an endless supply of gas can make huge": "Ta((CH3)3CN)(N(CH3)2)3(g) + 81 [AlH(CH3)2]2(g) + 49000 AlH(CH3)2(g) → Al3Ta(s) + 2000 Al(s) + 0.28 Al(N(CH3)2)(CH3)2(g) + 26000 Al(CH3)3(g) + 22000 AlH2(CH3)(g) + 1.9 AlH3(g) + 0.82 (CH3)3CNH2(g) + 0.18 CH3C(CH2)CH3(g) + 2.6 CH3NCH2(g) + 2900 H2(g) + 2.8 CH3(g) + 12 CH4(g) + 0.2 NH3(g)", "route": "One closed route along that cycle's net flows, for one unit of Al3Ta. Others run beside it, so its net reaction needn't be the balance.", "net": {"reaction": "Ta((CH3)3CN)(N(CH3)2)3(g) + 9/2 [AlH(CH3)2]2(g) → Al3Ta(s) + 6 Al(CH3)3(g) + (CH3)3CNH2(g) + 3 CH3NCH2(g) + 5 H2(g)", "electronic energy, and free energy at 200, 300 and 400 °C with each gas at 1 bar, in eV": {"rev-vdW-DF2": [5.8, -1.36, -2.7, -4.05], "r²SCAN+rVV10": [6.37, -0.79, -2.13, -3.48], "optB88-vdW": [6.6, -0.55, -1.9, -3.24], "RPBE": [4.53, -2.63, -3.97, -5.32]}, "by_other_methods": {"about": "Enthalpy at 298 K, partly from measurement. The gases and the solid's free atoms are in each method, in Gaussians, with rev-vdW-DF2's vibrations. The atoms condense by their elements' measured enthalpies of sublimation (CRC Handbook, 2000), and a compound forms from its elements in rev-vdW-DF2. It has no spin–orbit coupling, whose lowering of a heavy atom would put deposition further downhill. No rate or simulation uses it. Against the tabulated enthalpies of 12 reductions of gaseous halides and oxides by H₂, the mean absolute error was 0.46 eV (20% of the mean size) in ωB97M-V, 0.55 (23%) in ωB97M(2) and 0.35 (15%) in CCSD(T). So ωB97M-V missed our pass mark (0.5 eV and 15%). On the 26 reactions by which the slabs' methods were checked, the mean absolute error was 0.72 eV (21% of the mean size) in ωB97M-V, 0.85 (25%) in ωB97M(2) and 0.32 (9.4%) in CCSD(T). On the 3 that burn ligands, the mean absolute error was 1.68 eV (2.7% of the mean size) in ωB97M-V, 1.68 (2.7%) in ωB97M(2) and 0.32 (2.1%) in CCSD(T) (on the 1 that gave a value). No scored case had Rh or Ir.", "enthalpy_at_25_°C_eV": {"CCSD(T)": 5.51, "ωB97M-V": 5.1, "ωB97M(2)": 5.85}}}, "doses": [{"dose": "Ta((CH3)3CN)(N(CH3)2)3", "sum": "Ta((CH3)3CN)(N(CH3)2)3(g) → Ta((CH3)3CN)(N(CH3)2)* + 2 CH3NCH2(g) + H2(g)", "steps": [{"step": "Ta((CH3)3CN)(N(CH3)2)3(g) → Ta((CH3)3CN)(N(CH3)2)3*", "rev-vdW-DF2": [-2.58, 0.0, 3.6, 3.6, 3.5], "r²SCAN+rVV10": [-2.8, 0.0, 3.6, 3.6, 3.5], "optB88-vdW": [-2.7, 0.0, 3.6, 3.6, 3.5], "RPBE": [0.32, 0.32, -10.9, -10.1, -9.5]}, {"step": "Ta((CH3)3CN)(N(CH3)2)3* → Ta((CH3)3CN)(N(CH3)2)2* + N(CH3)2*", "rev-vdW-DF2": [-0.67, 0.63, 7.3, 8.5, 9.3], "r²SCAN+rVV10": [-0.63, 0.68, 6.8, 8.0, 8.9], "optB88-vdW": [-0.63, 0.63, 7.4, 8.5, 9.3], "RPBE": [-1.12, 0.45, 9.3, 10.1, 10.7], "bonds_at_the_saddle": "Ta–N 3.28 Å", "log10_prefactor": 14.0}, {"step": "Ta((CH3)3CN)(N(CH3)2)2* → Ta((CH3)3CN)(N(CH3)2)* + N(CH3)2*", "rev-vdW-DF2": [-0.33, 0.68, 6.2, 7.5, 8.3], "r²SCAN+rVV10": [-0.29, 0.75, 5.5, 6.8, 7.8], "optB88-vdW": [-0.33, 0.63, 6.7, 7.9, 8.6], "RPBE": [-0.49, 0.74, 5.5, 6.9, 7.8], "bonds_at_the_saddle": "Ta–N 3.29 Å", "log10_prefactor": 13.4}, {"step": "N(CH3)2* → CH3NCH2* + H*", "times": "2", "rev-vdW-DF2": [0.98, 1.4, 0.0, 2.3, 4.0], "r²SCAN+rVV10": [1.06, 1.51, -1.3, 1.3, 3.1], "optB88-vdW": [0.98, 1.36, 0.3, 2.6, 4.2], "RPBE": [1.18, 1.33, 0.6, 2.9, 4.5], "bonds_at_the_saddle": "C–H 1.99 Å", "log10_prefactor": 14.6}, {"step": "CH3NCH2* → CH3NCH2(g)", "times": "2", "rev-vdW-DF2": [1.58, 1.58, 1.8, 4.6, 6.5], "r²SCAN+rVV10": [1.65, 1.65, 1.0, 4.0, 6.0], "optB88-vdW": [1.6, 1.6, 1.6, 4.4, 6.4], "RPBE": [0.66, 0.66, 11.6, 12.7, 13.1], "log10_prefactor": 18.5}, {"step": "2 H* → H2*", "rev-vdW-DF2": [-0.18, 0.82, 4.8, 6.3, 7.4], "r²SCAN+rVV10": [-0.15, 0.85, 4.4, 6.0, 7.1], "optB88-vdW": [-0.17, 0.86, 4.4, 5.9, 7.1], "RPBE": [-0.28, 0.8, 5.0, 6.5, 7.5], "bonds_at_the_saddle": "H–H 1.22 Å", "log10_prefactor": 13.5}, {"step": "H2* → H2(g)", "rev-vdW-DF2": [0.06, 0.06, 11.6, 11.5, 11.5], "r²SCAN+rVV10": [0.05, 0.05, 11.6, 11.5, 11.5], "optB88-vdW": [0.07, 0.07, 11.5, 11.4, 11.4], "RPBE": [-0.01, 0.0, 12.3, 12.1, 12.0], "log10_prefactor": 12.0}]}, {"dose": "AlH(CH3)2", "sum": "Ta((CH3)3CN)(N(CH3)2)* + 9/2 [AlH(CH3)2]2(g) → Al3Ta(s) + 6 Al(CH3)3(g) + (CH3)3CNH2(g) + CH3NCH2(g) + 4 H2(g)", "steps": [{"step": "Ta((CH3)3CN)(N(CH3)2)* → Ta(N(CH3)2)* + (CH3)3CN*", "rev-vdW-DF2": [1.04, 1.75, -5.2, -2.0, 0.2], "r²SCAN+rVV10": [1.07, 1.89, -6.7, -3.3, -0.8], "optB88-vdW": [1.01, 1.72, -4.9, -1.8, 0.4], "RPBE": [0.87, 1.73, -5.0, -1.9, 0.4], "bonds_at_the_saddle": "Ta–N 3.40 Å", "log10_prefactor": 13.3}, {"step": "[AlH(CH3)2]2(g) → 2 AlH(CH3)2*", "times": "9/2", "rev-vdW-DF2": [-1.86, 0.0, 4.8, 4.4, 2.9], "r²SCAN+rVV10": [-2.17, 0.0, 4.9, 4.8, 4.2], "optB88-vdW": [-1.74, 0.0, 4.8, 4.5, 3.1], "RPBE": [-0.67, 0.0, 4.7, 3.0, 0.6]}, {"step": "AlH(CH3)2* → Al(CH3)2* + H*", "times": "6", "rev-vdW-DF2": [0.65, 0.65, 7.3, 8.5, 9.4], "r²SCAN+rVV10": [0.77, 0.77, 6.0, 7.5, 8.5], "optB88-vdW": [0.65, 0.65, 7.4, 8.6, 9.5], "RPBE": [0.62, 0.62, 7.6, 8.8, 9.6], "bonds_at_the_saddle": "Al–H 2.29 Å", "log10_prefactor": 14.3}, {"step": "AlH(CH3)2* → AlH(CH3)* + CH3*", "times": "3", "rev-vdW-DF2": [0.29, 8.1, 9.0, 9.6], "r²SCAN+rVV10": [0.41, 7.7, 8.7, 9.4], "optB88-vdW": [0.27, 0.53, 7.8, 8.8, 9.4], "RPBE": [0.15, 0.49, 8.2, 9.1, 9.7], "bonds_at_the_saddle": "Al–C 3.59 Å", "log10_prefactor": 13.4}, {"step": "Ta(N(CH3)2)* → Ta* + N(CH3)2*", "note": "Its lowest proposed path had no saddle. Any further barrier is the height of a pose on that path over the lowest one.", "rev-vdW-DF2": [0.35, 6.3, 7.4, 8.2], "r²SCAN+rVV10": [0.59, 0.75, 4.1, 5.5, 6.6], "optB88-vdW": [0.34, 6.4, 7.4, 8.2], "RPBE": [0.72, 1.01, 1.3, 3.2, 4.6], "log10_prefactor": 12.2}, {"step": "N(CH3)2* → CH3NCH2* + H*", "values": "as above"}, {"step": "CH3NCH2* → CH3NCH2(g)", "values": "as above"}, {"step": "AlH(CH3)* → Al(CH3)* + H*", "times": "3", "rev-vdW-DF2": [0.66, 0.66, 6.9, 8.1, 9.0], "r²SCAN+rVV10": [0.72, 0.72, 6.2, 7.6, 8.6], "optB88-vdW": [0.68, 0.68, 6.7, 8.0, 8.9], "RPBE": [0.64, 0.64, 7.1, 8.3, 9.2], "bonds_at_the_saddle": "Al–H 2.23 Å", "log10_prefactor": 13.9}, {"step": "(CH3)3CN* + H* → (CH3)3CNH*", "rev-vdW-DF2": [-0.34, 0.89, 4.2, 5.8, 7.0], "r²SCAN+rVV10": [-0.4, 0.91, 3.9, 5.6, 6.7], "optB88-vdW": [-0.29, 0.96, 3.4, 5.1, 6.4], "RPBE": [-0.69, 0.61, 7.1, 8.2, 9.0], "bonds_at_the_saddle": "N–H 1.50 Å", "log10_prefactor": 13.6}, {"step": "(CH3)3CNH* + H* → (CH3)3CNH2*", "rev-vdW-DF2": [0.11, 1.3, 0.1, 2.4, 4.1], "r²SCAN+rVV10": [0.06, 1.34, -0.3, 2.1, 3.9], "optB88-vdW": [0.18, 1.37, -0.7, 1.8, 3.6], "RPBE": [-0.04, 1.25, 0.6, 2.9, 4.5], "bonds_at_the_saddle": "N–H 1.53 Å", "log10_prefactor": 13.9}, {"step": "(CH3)3CNH2* → (CH3)3CNH2(g)", "rev-vdW-DF2": [1.17, 1.17, 5.7, 7.7, 9.0], "r²SCAN+rVV10": [1.26, 1.26, 4.8, 6.9, 8.4], "optB88-vdW": [1.23, 1.23, 5.1, 7.1, 8.6], "RPBE": [0.44, 0.44, 13.0, 13.1, 13.1], "log10_prefactor": 18.0}, {"step": "Al(CH3)* → Al* + CH3*", "times": "3", "rev-vdW-DF2": [-0.06, 0.55, 6.1, 7.0, 7.7], "r²SCAN+rVV10": [0.07, 0.65, 5.0, 6.2, 7.0], "optB88-vdW": [-0.09, 0.56, 6.0, 7.0, 7.7], "RPBE": [-0.04, 0.62, 5.3, 6.4, 7.2], "bonds_at_the_saddle": "Al–C 2.16 Å", "log10_prefactor": 11.9}, {"step": "Al(CH3)2* + CH3* → Al(CH3)3*", "times": "6", "rev-vdW-DF2": [-0.18, 0.13, 9.7, 9.9, 10.1], "r²SCAN+rVV10": [-0.34, 0.04, 10.7, 10.8, 10.8], "optB88-vdW": [-0.12, 0.17, 9.3, 9.6, 9.9], "RPBE": [-0.01, 0.26, 8.3, 8.8, 9.2], "bonds_at_the_saddle": "Al–C 3.39 Å", "log10_prefactor": 11.1}, {"step": "Al(CH3)3* → Al(CH3)3(g)", "times": "6", "rev-vdW-DF2": [1.18, 1.18, 6.5, 8.5, 9.9], "r²SCAN+rVV10": [1.39, 1.39, 4.2, 6.6, 8.3], "optB88-vdW": [1.12, 1.12, 7.0, 9.0, 10.3], "RPBE": [0.26, 0.26, 13.0, 13.1, 13.1], "log10_prefactor": 18.8}, {"step": "2 H* → H2*", "times": "4", "values": "as above"}, {"step": "H2* → H2(g)", "times": "4", "values": "as above"}, {"step": "Ta* → Ta(s)", "reaction_energy_eV": {"rev-vdW-DF2": -2.2, "r²SCAN+rVV10": -2.41, "optB88-vdW": -2.14, "RPBE": -2.03}}, {"step": "1/3 Ta(s) + Al* → 1/3 Al3Ta(s)", "times": "3", "reaction_energy_eV": {"rev-vdW-DF2": -0.67, "r²SCAN+rVV10": -0.83, "optB88-vdW": -0.65, "RPBE": -0.67}}]}]}, "competing_reactions": {"fastest_steps_of_each_reactant_and_ligand": {"Ta((CH3)3CN)(N(CH3)2)3*": [{"step": "Ta((CH3)3CN)(N(CH3)2)3* → Ta((CH3)3CN)(N(CH3)2)2* + N(CH3)2*", "values": "as above"}, {"step": "Ta((CH3)3CN)(N(CH3)2)3* + H* → Ta((CH3)3CN)(N(CH3)2)2* + HN(CH3)2*", "rev-vdW-DF2": [-0.64, 1.13, 3.0, 5.0, 6.5], "r²SCAN+rVV10": [-0.68, 1.23, 1.9, 4.1, 5.7], "optB88-vdW": [-0.53, 1.23, 2.0, 4.2, 5.7], "RPBE": [-1.23, 0.98, 4.6, 6.3, 7.6], "bonds_at_the_saddle": "Ta–N 3.77 Å, N–H 1.53 Å", "log10_prefactor": 14.9}, {"step": "Ta((CH3)3CN)(N(CH3)2)3* → Ta((CH3)3CN)(CH3NCH2)(N(CH3)2)2* + H*", "rev-vdW-DF2": [0.06, 1.22, 0.9, 3.0, 4.4], "r²SCAN+rVV10": [0.1, 1.35, -0.5, 1.8, 3.4], "optB88-vdW": [0.06, 1.22, 1.0, 3.0, 4.5], "RPBE": [0.14, 1.3, 0.1, 2.2, 3.8], "bonds_at_the_saddle": "C–H 2.02 Å", "log10_prefactor": 13.7}, {"step": "Ta((CH3)3CN)(N(CH3)2)3* → Ta((CH3)3CN)(N(CH3)2)3(g)", "rev-vdW-DF2": [2.58, 2.58, -3.4, 1.2, 4.4], "r²SCAN+rVV10": [2.8, 2.8, -5.8, -0.8, 2.7], "optB88-vdW": [2.7, 2.7, -4.6, 0.2, 3.5], "RPBE": [-0.32, 0.0, 13.0, 13.1, 13.1], "log10_prefactor": 23.9}], "AlH(CH3)2*": [{"step": "AlH(CH3)2* → AlH(CH3)* + CH3*", "values": "as above"}, {"step": "AlH(CH3)2* → Al(CH3)2* + H*", "values": "as above"}, {"step": "AlH(CH3)2* → AlH(CH3)2(g)", "rev-vdW-DF2": [1.7, 1.7, 1.0, 4.0, 6.0], "r²SCAN+rVV10": [1.96, 1.96, -1.7, 1.8, 4.2], "optB88-vdW": [1.65, 1.65, 1.5, 4.4, 6.4], "RPBE": [1.01, 1.01, 8.3, 10.0, 11.2], "log10_prefactor": 18.9}], "(CH3)3CN*": [{"step": "(CH3)3CN* → CH3C(CH2)(CH3)N* + H*", "rev-vdW-DF2": [0.88, 1.87, -5.8, -2.6, -0.4], "r²SCAN+rVV10": [1.02, 1.98, -6.9, -3.5, -1.1], "optB88-vdW": [0.87, 1.96, -6.7, -3.4, -1.0], "RPBE": [0.98, 2.02, -7.4, -3.9, -1.5], "bonds_at_the_saddle": "C–H 1.55 Å", "log10_prefactor": 13.9}], "N(CH3)2*": [{"step": "N(CH3)2* → CH3NCH2* + H*", "values": "as above"}], "CH3*": [{"step": "CH3* → CH2* + H*", "rev-vdW-DF2": [0.58, 1.52, -2.6, 0.0, 1.8], "r²SCAN+rVV10": [0.62, 1.48, -2.1, 0.3, 2.1], "optB88-vdW": [0.56, 1.65, -4.0, -1.2, 0.8], "RPBE": [0.72, 1.81, -5.6, -2.6, -0.4], "bonds_at_the_saddle": "C–H 1.67 Å", "log10_prefactor": 13.3}, {"step": "CH3* → CH3(g)", "rev-vdW-DF2": [2.13, 2.13, -6.2, -2.5, 0.1], "r²SCAN+rVV10": [1.94, 1.94, -4.2, -0.8, 1.5], "optB88-vdW": [2.14, 2.14, -6.3, -2.6, 0.0], "RPBE": [1.8, 1.8, -2.7, 0.4, 2.6], "log10_prefactor": 16.2}]}, "the_precursor_alone": {"gases_given_off_less_taken_up_per_nm2": {"CH3NCH2(g)": 9.3, "H2(g)": 5.9, "Ta((CH3)3CN)(N(CH3)2)3(g)": -3.2, "CH3C(CH2)CH3(g)": 2.8, "HN(CH3)2(g)": 0.23, "HCN(g)": 0.13, "CH3(g)": 0.064}, "left_on_each_nm2": {"N*": 1.8, "NH*": 1.1, "(CH3)3CN*": 0.27, "Al*": 0.24, "CCC*": 0.077, "Ta(CH3C(CH2)(CH3)N)*": 0.066}, "one_of_its_routes": "1/5 Al3Ta(s) + Ta((CH3)3CN)(N(CH3)2)3(g) → 3/5 Ta2Al(s) + CH3C(CH2)CH3(g) + 3 CH3NCH2(g) + 2 H2(g) + N*", "steps": [{"step": "Ta((CH3)3CN)(N(CH3)2)3(g) → Ta((CH3)3CN)(N(CH3)2)3*", "values": "as above"}, {"step": "Ta((CH3)3CN)(N(CH3)2)3* → Ta((CH3)3CN)(N(CH3)2)2* + N(CH3)2*", "values": "as above"}, {"step": "Ta((CH3)3CN)(N(CH3)2)2* → Ta((CH3)3CN)(N(CH3)2)* + N(CH3)2*", "values": "as above"}, {"step": "Ta((CH3)3CN)(N(CH3)2)* → Ta(N(CH3)2)* + (CH3)3CN*", "values": "as above"}, {"step": "(CH3)3CN* → CH3C(CH2)(CH3)N* + H*", "values": "as above"}, {"step": "CH3C(CH2)(CH3)N* → CH3C(CH2)CH3* + N*", "rev-vdW-DF2": [0.37, 0.74, 6.1, 7.4, 8.4], "r²SCAN+rVV10": [0.37, 0.79, 5.5, 7.0, 8.0], "optB88-vdW": [0.3, 0.69, 6.6, 7.8, 8.7], "RPBE": [0.03, 7.5, 8.6, 9.4], "bonds_at_the_saddle": "C–N 2.31 Å", "log10_prefactor": 13.9}, {"step": "CH3C(CH2)CH3* → CH3C(CH2)CH3(g)", "rev-vdW-DF2": [0.55, 0.55, 10.7, 11.5, 12.1], "r²SCAN+rVV10": [0.59, 0.59, 10.3, 11.2, 11.8], "optB88-vdW": [10.1, 11.1, 11.7], "RPBE": [-0.1, 0.0, 13.0, 13.1, 13.1], "log10_prefactor": 16.4}, {"step": "Ta(N(CH3)2)* → Ta* + N(CH3)2*", "values": "as above"}, {"step": "N(CH3)2* → CH3NCH2* + H*", "times": "3", "values": "as above"}, {"step": "CH3NCH2* → CH3NCH2(g)", "times": "3", "values": "as above"}, {"step": "2 H* → H2*", "times": "2", "values": "as above"}, {"step": "H2* → H2(g)", "times": "2", "values": "as above"}, {"step": "Ta* → Ta(s)", "values": "as above"}, {"step": "2/5 Al3Ta(s) → 1/5 Ta2Al(s) + Al*", "times": "1/2", "reaction_energy_eV": {"rev-vdW-DF2": 0.61, "r²SCAN+rVV10": 0.75, "optB88-vdW": 0.59}}, {"step": "2 Ta(s) + Al* → Ta2Al(s)", "times": "1/2", "reaction_energy_eV": {"rev-vdW-DF2": -0.96, "r²SCAN+rVV10": -1.23, "optB88-vdW": -0.92, "RPBE": -1.01}}]}, "by_thermodynamics": {"Ta((CH3)3CN)(N(CH3)2)3": {"reaction": "48/13 Al3Ta(s) + Ta((CH3)3CN)(N(CH3)2)3(g) → 23/13 Al4C3(s) + 4 AlN(s) + 61/13 TaC(s) + 27/2 H2(g)", "electronic energy, and free energy at 200, 300 and 400 °C with each gas at 1 bar, in eV": {"rev-vdW-DF2": [-10.73, -20.19, -21.51, -22.87], "r²SCAN+rVV10": [-10.82, -20.27, -21.6, -22.96], "optB88-vdW": [-12.37, -21.82, -23.14, -24.5], "RPBE": [-5.32, -14.77, -16.09, -17.45]}}, "AlH(CH3)2": {"reaction": "5/13 Al3Ta(s) + AlH(CH3)2(g) → 7/13 Al4C3(s) + 5/13 TaC(s) + 7/2 H2(g)", "electronic energy, and free energy at 200, 300 and 400 °C with each gas at 1 bar, in eV": {"rev-vdW-DF2": [-1.95, -2.14, -2.34], "r²SCAN+rVV10": [-0.48, -1.92, -2.11, -2.31], "optB88-vdW": [-0.63, -2.07, -2.26, -2.46], "RPBE": [0.49, -0.95, -1.15, -1.34]}}}, "decomposition_in_the_gas": {"method": "Single points in Gaussian bases in our DFT code, on PBE0-D3(BJ) structures, for the single steps that a search with the learned potential OrbMol-v2 found likeliest. Saddles have transition-state theory's rates, and bonds that break without one a ceiling, from rejoining at every collision. Surfaces, chains and routes of several steps aren't counted, and can be far faster. Against 5 measured rates of silanes' and aluminium alkyls' eliminations at high pressure, the rates were off by a mean factor of 18.1 in ωB97M-V, 19.8 in PBE0-D3(BJ) and 86.0 in r²SCAN-D4. So ωB97M-V missed our pass mark (tenfold, with differences under 50% off and 85% right in sign). No transition metal's rate was checked, nor the slowing at low pressure. These rates aren't in the simulation.", "Ta((CH3)3CN)(N(CH3)2)3": {"fastest_at_400_°C": "Ta((CH3)3CN)(N(CH3)2)3 → Ta((CH3)3CN)(CH3NCH2)(N(CH3)2) + HN(CH3)2", "log10 of a ceiling on the calculated channels' forward rate per second at 200, 300 and 400 °C": {"ωB97M-V": [-7.6, -3.8, -0.8], "PBE0-D3(BJ)": [-8.4, -4.2, -0.8], "r²SCAN-D4": [-7.3, -3.5, -0.3], "ωB97M(2)": [-7.4, -3.7, -0.9]}}, "AlH(CH3)2": {"fastest_at_400_°C": "AlH(CH3)2 → AlH(CH3) + CH3", "doubts": ["Some of these results are doubtful; see the notes after them."], "log10 of a ceiling on the calculated channels' forward rate per second at 200, 300 and 400 °C": {"ωB97M-V": [-20.9, -14.0, -9.5], "PBE0-D3(BJ)": [-19.9, -12.5, -7.8], "r²SCAN-D4": [-18.8, -11.5, -6.9], "ωB97M(2)": [-21.1, -13.9, -9.3], "CCSD(T)": [-20.2, -13.2, -8.7]}, "notes_on_the_results": {"doubts": ["The splitting of Al2H2(CH3)4 or Al3H3(CH3)6 isn't counted as decomposition. The total lacks their reactions with each other, and the oligomers' own channels."]}}}}, "simulated_growth": {"about": "Simulated every 25 °C. Growth is the metal's atoms a nm² in the last cycle, and counts from 0.15. It's unlimited, as in chemical vapour deposition, if it's over 30 or if a dose of the precursor by itself still deposits over a quarter as much after 200 to 1,900 s of it, on the shared steps, which lack any traps or routes that this cycle's add. That deposit may then still be changing, by tenfold or more. What one reactant deposits otherwise is named at about that share, and etching is a net loss of the metal. Such rates assume an endless supply of gas. Self-limited growth needn't be saturated, since the cycle may clear the residues that stop a reactant by itself. A window is where growth is self-limited, the metal's share of the deposit is within 9 at.% of the film's, the precursor doesn't go on depositing with its residues, and no foreign solid is named. One is named only if it's favoured at the end of every dose (in unlimited growth, of the precursor's), among the elements and the incomplete set of compounds, nearly all binary, that were calculated. The face also has to hold over one atom a nm² of each of its foreign elements, even if only in whole ligands, so a solid may be favoured within a window too. Of several, the one that gains most for each of its atoms is named, though another may be more stable. All four functionals put every checked deposition from a halide, a carbonyl or RuO4 too far uphill, by about half of its enthalpy's mean size, so a lack of growth, or etching, may be false even where they agree.", "doubt": "Any metal from the precursor by itself grows at this compound face's rates, though it would soon cover the face, so such growth may be false. The precursor's carbon has no sink in the model's main runs, so any that stays shuts the face, and limits the growth by assumption. A lack of deposition by the precursor alone, or a window's upper end, is therefore no sign that it's stable. In the other limit, if its carbon can also become graphite with no barrier, which may be too easy, the precursor alone first goes on depositing at 350 °C in rev-vdW-DF2. No calculated solid limits how fast AlH3 can leave, so that volatility is assumed.", "rev-vdW-DF2": {"°C": [150, 200, 250, 350], "Ta in a cycle": [0, 0, 0, 3.1], "Ta from the precursor alone, with no sink for its carbon": [0, 0, 0, 0, 0.028, 0.1, 0.086], "the same if its residues can form solids": [0, 0, 0, 0, 0.029, 0.021], "Ta from the precursor alone, if its residues can form solids, and its carbon graphite, with no barrier": [0, 0, 0, 0, 0.029, 3.1], "atoms from AlH(CH3)2 alone, in one dose after a long exposure of the clean face": [0], "C left in broken ligands by its first dose": [0, 0.01, 0.36, 0.022, 0.036], "at_175_°C_where_the_cycles_give_no_growth": {"left_on_each_nm2": {"AlH2(CH3)*": 8.5, "Ta((CH3)3CN)(N(CH3)2)*": 1.7, "H*": 0.72}, "most_limiting_step": "Ta((CH3)3CN)(N(CH3)2)* → Ta(N(CH3)2)* + (CH3)3CN*, in the dose and purge of AlH(CH3)2. Its barrier on the bare face is 1.75 eV. Made ten times faster both ways, it raises the growth a few cycles later from 2.1e-05 to 0.00012, the most of 25 tried that pile up no residue. Over the last 20 of 200 more cycles the mean growth is 4.4e-05 with that haste, and 1.9e-05 without."}}, "r²SCAN+rVV10": {"°C": [150, 200, 250, 350], "Ta in a cycle": [0, 0, 0, 0, 1.8], "Ta from the precursor alone, with no sink for its carbon": [0, 0, 0, 0, 0, 0.028, 0.018], "Ta from the precursor alone, if its residues can form solids, and its carbon graphite, with no barrier": [0, 0, 0, 0, 0], "atoms from AlH(CH3)2 alone, in one dose after a long exposure of the clean face": [0, 0, 9.9, 120, 920, 5700], "C left in broken ligands by its first dose": [0, 0, 0.05, 0.028, 0.018], "at_225_°C_where_the_cycles_give_no_growth": {"left_on_each_nm2": {"Al*": 15, "AlH2(CH3)*": 8.5, "Ta((CH3)3CN)(N(CH3)2)*": 1.7, "H*": 0.55}, "most_limiting_step": "Ta((CH3)3CN)* → Ta* + (CH3)3CN*, in the dose and purge of AlH(CH3)2. Its barrier on the bare face is 1.48 eV. Made ten times faster both ways, it raises the growth a few cycles later from 0.00083 to 0.0047, the most of 22 tried that pile up no residue. Over the last 20 of 200 more cycles the mean growth is 0.002 with that haste, and 0.0008 without. It makes a bare adatom, which real growth may not need."}}, "optB88-vdW": {"outcomes": {"50 °C": "no growth of Al3Ta", "75 to 175 °C": "no growth of Al3Ta, with solid AlN favoured", "200 °C": "no growth of Al3Ta, with solid AlN favoured; the co-reactant by itself, from the clean face, goes on depositing its own metal", "225 to 325 °C": "the cycles deposit an excess of the co-reactant's metal, with solid AlN favoured; the co-reactant by itself, from the clean face, goes on depositing its own metal", "350 °C": "the cycles deposit an excess of the co-reactant's metal, off the film's composition, with solid AlN favoured; the co-reactant by itself, from the clean face, goes on depositing its own metal", "375 °C": "the cycles deposit an excess of the co-reactant's metal, off the film's composition, with solid AlN favoured; the co-reactant by itself, from the clean face, goes on depositing its own metal; the precursor by itself deposits more if its residues can form TaN", "400 to 425 °C": "the cycles deposit an excess of the co-reactant's metal, off the film's composition, with solid AlN favoured; the co-reactant by itself, from the clean face, goes on depositing its own metal", "450 to 475 °C": "the cycles deposit an excess of the co-reactant's metal, off the film's composition, with solid Al4C3 favoured; a dose converts or removes nearly all of the main solid within reach, so the amounts may depend on that assumed depth; the co-reactant by itself, from the clean face, goes on depositing its own metal", "500 to 525 °C": "the cycles deposit an excess of the co-reactant's metal, off the film's composition, with solid TaC favoured; a dose converts or removes nearly all of the main solid within reach, so the amounts may depend on that assumed depth; the co-reactant by itself, from the clean face, goes on depositing its own metal", "550 to 575 °C": "unlimited growth, off the film's composition, with solid AlN favoured; a dose converts or removes nearly all of the main solid within reach, so the amounts may depend on that assumed depth; the co-reactant by itself, from the clean face, goes on depositing its own metal", "600 °C": "unlimited growth, off the film's composition, with solid TaC favoured; a dose converts or removes nearly all of the main solid within reach, so the amounts may depend on that assumed depth; the co-reactant by itself, from the clean face, goes on depositing its own metal", "625 to 650 °C": "unlimited growth, off the film's composition, with solid TaC favoured; a dose converts or removes nearly all of the main solid within reach, so the amounts may depend on that assumed depth; the co-reactant by itself, from the clean face, goes on depositing its own metal; the precursor by itself deposits more if its residues can form TaN"}, "°C": [150, 200, 250, 350], "Ta in a cycle": [0, 0, 0, 0.0051, 0.027, 0.3, 2.1], "Ta from the precursor alone, with no sink for its carbon": [0, 0, 0, 0.007, 0.012, 0.028, 0.14], "the same if its residues can form solids": [0, 0, 0, 0.007, 0.014, 0.12, 0.36], "Ta from the precursor alone, if its residues can form solids, and its carbon graphite, with no barrier": [0, 0, 0, 0.007, 0.014, 0.14, 1.5], "atoms from AlH(CH3)2 alone, in one dose after a long exposure of the clean face": [0, 0, 0.27, 6.2, 54, 500, 4000], "C left in broken ligands by its first dose": [0, 0.074, 0.24, 0.025, 0.085], "at_200_°C_where_the_cycles_give_no_growth": {"most_limiting_step": "None was confirmed. Making Ta((CH3)3CN)(N(CH3)2)* → Ta(N(CH3)2)* + (CH3)3CN* ten times faster both ways raises the growth a few cycles later from 0.00033 to 0.00092, the most of 21 tried that pile up no residue, but that gain fades. Over the last 20 of 200 more cycles the mean growth is 0.00031 with that haste, and 0.00022 without. No other step was followed so long."}}, "RPBE": {"outcomes": {"50 to 150 °C": "no growth of Al3Ta", "175 to 650 °C": "the cycles deposit an excess of the co-reactant's metal; the co-reactant by itself, from the clean face, goes on depositing its own metal"}, "°C": [150, 200, 250, 350], "Ta in a cycle": [0, 0, 0, 0, 0, 0, 0], "Ta from the precursor alone, with no sink for its carbon": [0, 0, 0, 0, 0, 0, 0], "Ta from the precursor alone, if its residues can form solids, and its carbon graphite, with no barrier": [0, 0, 0, 0, 0, 0, 0], "atoms from AlH(CH3)2 alone, in one dose after a long exposure of the clean face": [0, 0.12, 1.9, 2.5, 8.4, 40, 260], "C left in broken ligands by its first dose": [0, 0, 0, 0, 0, 0, 0], "at_150_°C_where_the_cycles_give_no_growth": {"left_on_each_nm2": {"Al*": 16, "AlH2(CH3)*": 2.3, "AlH3*": 2.1, "H*": 1.2}}}, "rev-vdW-DF2, if every adsorbate crowds every other": {"50 to 125 °C": "no growth of Al3Ta", "150 °C": "no growth of Al3Ta, with solid Al4C3 favoured", "175 °C": "no growth of Al3Ta, with solid AlN favoured", "200 to 275 °C": "no growth of Al3Ta, with solid AlN favoured; the co-reactant by itself, from the clean face, goes on depositing its own metal", "300 to 325 °C": "the cycles deposit an excess of the co-reactant's metal, with solid AlN favoured; the co-reactant by itself, from the clean face, goes on depositing its own metal", "350 to 375 °C": "the cycles deposit an excess of the co-reactant's metal, off the film's composition, with solid AlN favoured; the co-reactant by itself, from the clean face, goes on depositing its own metal; the precursor by itself deposits more if its residues can form TaN", "400 to 425 °C": "the cycles deposit an excess of the co-reactant's metal, off the film's composition, with solid Al4C3 favoured; the co-reactant by itself, from the clean face, goes on depositing its own metal", "450 to 475 °C": "the cycles deposit an excess of the co-reactant's metal, off the film's composition, with solid TaC favoured; the co-reactant by itself, from the clean face, goes on depositing its own metal", "500 °C": "the cycles deposit an excess of the co-reactant's metal, off the film's composition; the co-reactant by itself, from the clean face, goes on depositing its own metal", "525 °C": "the cycles deposit an excess of the co-reactant's metal, off the film's composition; a dose converts or removes nearly all of the main solid within reach, so the amounts may depend on that assumed depth; the co-reactant by itself, from the clean face, goes on depositing its own metal", "550 °C": "unlimited growth, off the film's composition, with solid AlN favoured; a dose converts or removes nearly all of the main solid within reach, so the amounts may depend on that assumed depth; the co-reactant by itself, from the clean face, goes on depositing its own metal", "575 °C": "unlimited growth, off the film's composition, with solid AlN favoured; a dose converts or removes nearly all of the main solid within reach, so the amounts may depend on that assumed depth; the co-reactant by itself, from the clean face, goes on depositing its own metal; the precursor by itself deposits more if its residues can form TaN", "600 to 625 °C": "unlimited growth, off the film's composition, with solid AlN favoured; the co-reactant by itself, from the clean face, goes on depositing its own metal; the precursor by itself deposits more if its residues can form TaN", "650 °C": "unlimited growth, off the film's composition, with solid TaC favoured; the co-reactant by itself, from the clean face, goes on depositing its own metal; the precursor by itself deposits more if its residues can form TaN"}}, "one_simulated_cycle": {"about": "Only the largest amounts are given.", "doses": [{"dose": "Ta((CH3)3CN)(N(CH3)2)3", "gases_given_off_less_taken_up": {"CH3NCH2(g)": 0.43, "H2(g)": 0.27, "CH3C(CH2)CH3(g)": 0.012}, "left_after_its_purge": {"(CH3)3CN*": 0.75, "N*": 0.3, "NH*": 0.081}, "change_in_solids": {"Al(s)": -0.16, "Al3Ta(s)": 0.053}}, {"dose": "AlH(CH3)2", "gases_given_off_less_taken_up": {"AlH(CH3)2(g)": -9700, "Al(CH3)3(g)": 5100, "AlH2(CH3)(g)": 4300, "H2(g)": 580, "[AlH(CH3)2]2(g)": -16, "CH4(g)": 2.3, "CH3(g)": 0.55}, "left_after_its_purge": {"Ta((CH3)3CN)(N(CH3)2)*": 1.1, "(CH3)3CN*": 0.71}, "change_in_solids": {"Al(s)": 380, "Al3Ta(s)": 0.14}}]}, "simulated_window_up_to_400_°C": {"rev-vdW-DF2": "none", "r²SCAN+rVV10": "none", "optB88-vdW": "none", "RPBE": "none", "agreement": "No functional has one.", "rev-vdW-DF2, if every adsorbate crowds every other": "none"}}